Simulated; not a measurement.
{"formula": "CsCrP2Se5S2", "space_group": "C2", "property": "orbital make-up of the electronic states", "method": {"name": "r²SCAN+rVV10, with Löwdin's projections of the states", "program": "our DFT code", "known_error": "In our tests on 61 crystals, our DFT code and VASP agreed within 0.05 eV on a centre and 1 point on a share nine times in ten, but another choice of orbitals often changes a share by 10 to 60% of itself, and typically moves a centre by 0.1 eV, or by 0.3 for an early metal's d and 0.7 for a metal's p."}, "notes": ["Our DFT code projects the states on free atoms' orbitals, made orthogonal by Löwdin's method, and our own script averages over energy, so counts and shares are approximate.", "A shell's centre is the mean energy of the middle 80% of its filled states, over all its element's atoms, and its marks are the means around their 10% and 90% points. Its count includes its share of the bonds, so a formally empty shell has one too.", "Energies are from the valence-band top, and states are counted down to −17 eV. A shell may have gaps between its marks, so its centre is a mean and needn't be a level. Weight in a distant band can pull a mark far out, and the centre too.", "The shares of the highest filled and the lowest empty state are means over any states that are degenerate with them. Those within 0.3 eV can differ, since a flatter band nearby can outweigh that state.", "The rest of the states lies in shells that aren't named, such as most elements' outer s, or in no orbital, as between the atoms. Most metals' empty p shells aren't projected on, so their neighbours' counts and shares take in part of that weight.", "The empty d shell of Cs isn't projected on, so the other atoms' shares take in part of that weight.", "These states are calculated without spin–orbit coupling, which would split Cs 5p and Se 4p.", "The remaining notes are on the crystal's structure and ground state.", "Without a U, the gap in r²SCAN+rVV10 of a compound with moments on an open d shell can be several times too narrow.", "r²SCAN+rVV10 can choose the wrong magnetic order, or give one to a crystal that really has none."], "structure": {"cell": {"a": 9.039, "b": 9.729, "c": 6.946, "beta": 99.29}, "sites": [["Cs", "2a", 0, 0, 0], ["Cr", "2b", 0, 0.5807, 0.5], ["P", "4c", 0.2013, 0.2395, 0.5767], ["Se", "2b", 0, 0.0944, 0.5], ["Se", "4c", 0.1472, 0.6118, 0.2197], ["Se", "4c", 0.1824, 0.7581, 0.6749], ["S", "4c", 0.1452, 0.4115, 0.7099]], "relaxed_in": "r²SCAN+rVV10", "starting_structure": "a calculated one from the Open Quantum Materials Database"}, "values": {"filled_shells": {"Cs 5p": {"electrons_per_atom": 6.0, "centre_eV": -7.79, "lower_mark_eV": -7.9, "upper_mark_eV": -7.6}, "Cr 3d": {"electrons_per_atom": 4.7, "centre_eV": -1.82, "lower_mark_eV": -4.4, "upper_mark_eV": -0.4}, "P 3p": {"electrons_per_atom": 2.9, "centre_eV": null, "lower_mark_eV": null, "upper_mark_eV": -3.6}, "Se 4p": {"electrons_per_atom": 4.4, "centre_eV": -2.34, "lower_mark_eV": -5.9, "upper_mark_eV": -0.4}, "S 3p": {"electrons_per_atom": 4.6, "centre_eV": -2.74, "lower_mark_eV": -6.3, "upper_mark_eV": -0.8}}, "shares_within_0.3_eV_of_the_valence_band_top_percent": {"Se 4p": 66, "Cr 3d": 18, "S 3p": 12, "P 3p": 1, "the rest": 3}, "shares_within_0.3_eV_of_the_conduction_band_bottom_percent": {"Cr 3d": 41, "Se 4p": 32, "S 3p": 8, "P 3p": 4, "the rest": 15}, "shares_of_the_highest_filled_state_percent": {"Se 4p": 69, "Cr 3d": 17, "S 3p": 10, "the rest": 3}, "shares_of_the_lowest_empty_state_percent": {"Cr 3d": 40, "Se 4p": 35, "S 3p": 4, "P 3p": 2, "the rest": 19}}, "ground_state": {"method": "r²SCAN+rVV10", "program": "our DFT code", "energy_above_hull_meV_per_atom": 0, "magnetic_order": "antiferromagnetic"}, "notes_on_the_results": {"notes": ["Part of P 3p lies far down, among the s bands, which pull its lower mark down to −13.2 eV, and can pull its centre too, which comes out at −6.94 eV, so neither is given as a value.", "The highest energy at which Cs 5p holds most of the states is −7.61 eV, and the next band begins 1.75 eV above that."]}, "run_times": {"this_property": ["Our DFT code, r²SCAN+rVV10 single point with density of states (22 atoms, 36 k-points, 336-point k-mesh for the density of states, spin-polarised): 6.7 min on 16 vCPUs (Intel Xeon)."]}}